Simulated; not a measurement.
{"formula": "HfAu3Al", "space_group": "Pm-3m", "property": "Bader charges", "method": {"name": "r²SCAN, with Bader's analysis of the density", "program": "our DFT code", "known_error": "In our tests on over 100 crystals, our DFT code's and VASP's mean charges of an element differed by 0.01 e in the median, and by about 0.3 e at most, in perchlorates, where our DFT code's match a calculation with all the electrons."}, "notes": ["Sites are numbered by element in the order of the structure's list, and are given only where an element's atoms differ by 0.05 e or more.", "A Bader charge is not an oxidation state: in a salt it's usually smaller, and in an alloy it also counts how the atoms share the space.", "Our own script averages the atoms' charges, and gives any maximum of the density on a bond between two like atoms of a non-metal or metalloid to those atoms.", "Electrons between the atoms, as in an electride, count as an atom's unless the density has a maximum there.", "The values leave out spin–orbit coupling."], "structure": {"cell": {"a": 6.451}, "sites": [["Hf", "3c", 0, 0.5, 0.5], ["Au", "1b", 0.5, 0.5, 0.5], ["Au", "8g", 0.2269, 0.2269, 0.2269], ["Al", "3d", 0.5, 0, 0]], "relaxed_in": "r²SCAN", "starting_structure": "a calculated one from the Alexandria database"}, "values": {"mean_charges_e": {"Hf": 1.88, "Au": -1.22, "Al": 1.79}, "charges_of_unlike_sites_e": {"Au1": -0.53, "Au2": -1.31}, "mean_basin_volumes_Å3": {"Hf": 13.2, "Au": 23.1, "Al": 7.0}}, "ground_state": {"method": "r²SCAN", "program": "our DFT code", "energy_above_hull_meV_per_atom": 61, "magnetic_order": "none"}, "run_times": {"this_property": ["Our DFT code, r²SCAN single point with Bader charges (15 atoms, 500 k-points): 63 s on 4 vCPUs (Intel Xeon)."]}}